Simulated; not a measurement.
{"material": "amorphous SiO₂/largely crystalline HfO₂ with an oxide layer of 50% Ce and 50% Ga", "family": "dipole layers between amorphous silica and largely crystalline hafnia", "design": {"dopant": "Ce", "codopant": "Ga", "share": 50}, "added_cations_1e14_per_cm2": {"Ce": 3.63, "Ga": 3.63}, "method": "Learned potentials made this structure. NEP89 quenched the two films, and PET-MAD relaxed them, and then, with every mass set to 25 u, melted the middle of the stack at 5000 K, held it at 3200 K for 4.5 ps, cooled it to 1400 K in 9 ps and then to 100 K, and relaxed it. r²SCAN at 500 eV (PAW, Γ point, dipole correction) then relaxed it for up to 12 steps, towards 0.12 eV/Å. Atoms tagged 0 stayed where the potentials put them, and those tagged 2 moved as one body. The undoped stacks' and crystalline oxides' values were calculated beforehand in the DFT code, with the same PAW files. A threshold shift is the vacuum step of a blank, which is the same stack with a layer of HfO₂, less this stack's.", "check_against_measurements": "This method missed its check: for six elements, differences between mean shifts were 0.32 V off, where 0.25 was allowed and predicting no change gives 0.44. That supports a large change's direction, and not its size. The other quantities are unchecked. No measured shift was compared for Ce. No measured shift was compared for Ga.", "limits": "There is no silicon channel, gate metal or fixed charge, and the layer was put at the interface by hand. The potentials have no explicit long-range electrostatics. PET-MAD's energies favour large dipoles more than r²SCAN's do, so it probably exaggerates differences between layers. The slab's free faces can set its gap. The melt's height is fixed by an assumed volume for each oxide, which the added thickness mostly repeats.", "note": "This is one small glass. Its step scatters from glass to glass by 0.6 to 1.2 V, depending on the layer, so only the mean of many is a prediction. A state's shares are as the DFT code divides it among the atoms, and another division would give other shares.", "zero_of_the_shifts": "The blank only adds HfO₂ to HfO₂, which should shift nothing, yet its vacuum step lies 0.26 ± 0.05 V from that of the stack with no layer, for an unknown cause. So the zero of these shifts is unsure by about that much, and those from the blank were mostly more negative than the measured ones. This layer's mean shift is negative from the blank and positive from the stack with no layer, so the calculation doesn't show which way it moves a threshold.", "threshold_shift_of_all_cells_V": {"mean": -0.253, "standard_error": 0.059, "cells": 126, "mean_from_the_stack_with_no_layer": 0.024}, "r2SCAN": {"vacuum_step_hafnia_less_silica_eV": -1.904, "slab_gap_eV": 1.51, "highest_filled_state_shares": {"Si": 0.03, "O": 0.95, "Hf": 0.0, "Ce": 0.01, "Ga": 0.01}, "lowest_empty_state_shares": {"Si": 0.0, "O": 0.03, "Hf": 0.0, "Ce": 0.96, "Ga": 0.0}, "threshold_shift_V": -0.498, "largest_force_left_eV_per_angstrom": 0.109, "dopants": {"Ce": {"effective_coordination_number": 4.89, "oxygen_bond_angstrom": 2.25, "share_of_its_oxygens_on_Si": 0.45, "share_of_its_oxygens_on_Hf": 0.5}, "Ga": {"effective_coordination_number": 4.1, "oxygen_bond_angstrom": 1.868, "share_of_its_oxygens_on_Si": 0.6, "share_of_its_oxygens_on_Hf": 0.33}}, "Si_O_Si_bridges": 40, "oxygens_on_one_Si": 16, "O_O_bonds": 0}, "structure_from_the_learned_potentials": {"cell_angstrom": [10.5, 10.5, 29.0], "elements": "Si O O O O O Si Si Si O O Si O O O O Si O Si O O Si Si O O O Si O O Si O O Si Si O Si O Si O O Si Si Si O O O O O Si O O O O O O O O O Si O O O Si O Si O Si O O O Si O Hf Hf Hf O O O O O O O O O O O O Hf Hf Hf O O Hf Hf Hf O Hf Hf O Hf Hf O O O O O Hf O O O Hf Hf O Hf O O O Hf O Hf O O O O O O O O Hf O O O O O O Hf Hf Hf O Hf O O O O O O Ce Ga O Ga Ce O O O O O O Ga Ce Ga O O O Ce O O", "tags": "1110001011101001010110000001010001111000110010010101001010110110100101012222112221122111111211222121212111221111211122122111122222122121222111221111111111111111111111", "positions_angstrom": [[9.591, 5.942, 11.275], [9.091, 5.207, 9.93], [4.701, 10.028, 10.159], [1.648, 9.165, 5.715], [3.771, 7.743, 5.337], [7.476, 1.032, 5.978], [2.134, 0.607, 15.092], [8.667, 5.42, 8.391], [5.765, 5.311, 12.183], [4.593, 1.88, 18.031], [7.486, 3.006, 10.025], [5.131, 8.196, 6.124], [9.635, 5.531, 16.026], [7.151, 5.95, 8.271], [3.136, 3.356, 7.28], [4.563, 8.783, 12.423], [9.757, 3.975, 6.369], [6.488, 6.724, 11.875], [4.71, 3.02, 7.252], [5.481, 4.558, 10.771], [1.743, 4.232, 9.516], [0.182, 9.459, 6.331], [2.316, 7.725, 6.033], [6.136, 0.165, 8.0], [9.752, 8.157, 5.994], [8.655, 4.036, 7.557], [6.038, 0.501, 6.441], [2.794, 10.368, 13.79], [9.465, 2.635, 5.564], [1.427, 4.276, 11.104], [4.958, 1.707, 6.314], [1.26, 6.576, 5.614], [10.224, 6.617, 6.179], [3.798, 8.949, 11.007], [4.052, 3.352, 14.29], [5.877, 3.056, 10.228], [5.388, 2.033, 11.451], [5.891, 5.716, 7.282], [1.317, 1.88, 8.582], [0.708, 3.971, 7.086], [6.192, 9.949, 9.462], [3.291, 4.358, 13.329], [0.189, 0.71, 8.741], [9.818, 6.382, 7.75], [0.257, 9.992, 13.237], [0.458, 9.828, 7.907], [9.933, 0.17, 5.615], [7.133, 0.375, 10.387], [9.016, 1.282, 6.332], [0.408, 3.183, 11.788], [6.062, 6.858, 6.108], [10.105, 0.686, 10.24], [9.345, 1.273, 7.952], [4.539, 5.926, 8.174], [3.631, 7.651, 10.022], [2.402, 7.455, 7.644], [8.952, 7.446, 11.242], [9.585, 5.311, 5.441], [1.763, 9.446, 12.876], [2.871, 3.975, 11.8], [4.741, 8.423, 7.695], [2.281, 9.511, 11.338], [10.19, 9.703, 14.784], [5.104, 2.772, 8.797], [7.392, 7.974, 11.339], [5.697, 9.625, 5.618], [1.774, 3.389, 8.151], [0.743, 5.786, 11.335], [5.662, 4.224, 6.683], [4.324, 5.649, 13.02], [3.788, 7.325, 8.45], [6.81, 8.459, 9.855], [4.375, 4.588, 23.223], [7.875, 9.84, 23.241], [6.125, 1.923, 22.126], [7.875, 0.808, 21.849], [2.441, 6.436, 15.769], [9.464, 9.928, 19.758], [6.127, 8.546, 23.61], [4.376, 3.334, 21.638], [7.879, 8.589, 21.656], [7.596, 6.966, 17.922], [9.092, 0.094, 15.537], [6.123, 5.735, 23.656], [6.122, 0.489, 23.662], [3.235, 0.828, 16.229], [6.179, 2.135, 20.056], [2.722, 0.9, 18.197], [4.324, 8.285, 19.529], [2.558, 5.724, 17.711], [5.474, 6.629, 15.628], [4.375, 0.807, 21.841], [5.997, 5.853, 17.427], [1.016, 3.298, 19.434], [4.374, 9.842, 23.238], [0.875, 0.808, 21.842], [0.875, 4.589, 23.228], [8.589, 3.731, 16.355], [4.377, 8.587, 21.655], [7.813, 3.173, 19.473], [7.874, 4.587, 23.227], [9.572, 8.517, 17.813], [2.625, 0.492, 23.659], [4.294, 6.818, 18.154], [6.156, 7.695, 20.024], [2.536, 7.619, 20.077], [2.627, 7.177, 22.135], [9.622, 3.296, 23.602], [6.744, 4.32, 16.173], [1.003, 1.986, 17.895], [4.54, 3.354, 19.375], [0.65, 8.479, 19.518], [9.628, 8.548, 23.612], [7.935, 8.558, 19.31], [1.114, 7.15, 18.029], [4.208, 9.864, 18.398], [7.876, 6.063, 21.843], [9.624, 1.926, 22.13], [2.83, 4.506, 19.414], [9.626, 7.179, 22.136], [2.627, 5.736, 23.656], [1.399, 10.008, 18.601], [8.649, 4.592, 18.265], [9.549, 7.146, 19.966], [2.674, 2.017, 19.954], [2.626, 3.296, 23.594], [0.87, 3.335, 21.644], [9.626, 0.491, 23.663], [2.625, 1.925, 22.125], [7.874, 3.336, 21.641], [9.346, 3.264, 14.478], [9.625, 5.736, 23.656], [0.877, 6.06, 21.842], [0.704, 4.75, 18.105], [0.875, 8.586, 21.654], [9.672, 6.353, 17.883], [0.875, 9.842, 23.237], [6.126, 7.178, 22.135], [6.124, 3.294, 23.595], [5.596, 0.261, 16.943], [6.15, 4.536, 19.11], [9.673, 2.454, 19.986], [4.376, 6.061, 21.838], [2.625, 8.548, 23.608], [7.127, 9.989, 18.085], [9.884, 8.116, 14.815], [9.645, 0.303, 17.724], [0.521, 3.057, 13.621], [9.152, 5.213, 12.648], [8.541, 1.586, 10.564], [4.255, 7.811, 14.569], [4.254, 4.367, 17.153], [8.139, 1.859, 12.408], [8.263, 2.176, 17.65], [7.303, 9.198, 12.418], [5.194, 9.429, 15.521], [1.346, 1.917, 14.68], [5.087, 3.292, 15.801], [6.217, 0.496, 12.575], [8.22, 3.627, 12.97], [1.954, 7.934, 13.471], [1.736, 4.569, 13.919], [1.043, 10.024, 15.72], [0.618, 6.457, 14.53], [6.577, 4.34, 13.175], [5.993, 1.704, 15.634]]}, "structure_after_r2SCAN": {"cell_angstrom": [10.5, 10.5, 29.0], "elements": "Si O O O O O Si Si Si O O Si O O O O Si O Si O O Si Si O O O Si O O Si O O Si Si O Si O Si O O Si Si Si O O O O O Si O O O O O O O O O Si O O O Si O Si O Si O O O Si O Hf Hf Hf O O O O O O O O O O O O Hf Hf Hf O O Hf Hf Hf O Hf Hf O Hf Hf O O O O O Hf O O O Hf Hf O Hf O O O Hf O Hf O O O O O O O O Hf O O O O O O Hf Hf Hf O Hf O O O O O O Ce Ga O Ga Ce O O O O O O Ga Ce Ga O O O Ce O O", "tags": "1110001011101001010110000001010001111000110010010101001010110110100101012222112221122111111211222121212111221111211122122111122222122121222111221111111111111111111111", "positions_angstrom": [[9.609, 6.103, 11.184], [9.098, 5.256, 9.929], [4.628, 10.12, 9.962], [1.648, 9.165, 5.715], [3.771, 7.743, 5.337], [7.476, 1.032, 5.978], [2.152, 0.824, 14.726], [8.667, 5.42, 8.391], [5.776, 5.431, 12.081], [4.724, 2.499, 17.264], [7.489, 3.099, 10.031], [5.131, 8.196, 6.124], [9.696, 5.889, 15.596], [7.151, 5.95, 8.271], [3.136, 3.356, 7.28], [4.477, 8.908, 12.235], [9.757, 3.975, 6.369], [6.511, 6.838, 11.817], [4.71, 3.02, 7.252], [5.473, 4.645, 10.697], [1.758, 4.344, 9.434], [0.182, 9.459, 6.331], [2.316, 7.725, 6.033], [6.136, 0.165, 8.0], [9.752, 8.157, 5.994], [8.655, 4.036, 7.557], [6.038, 0.501, 6.441], [2.728, 10.672, 13.359], [9.465, 2.635, 5.564], [1.441, 4.441, 11.001], [4.958, 1.707, 6.314], [1.26, 6.576, 5.614], [10.224, 6.617, 6.179], [3.742, 9.079, 10.805], [4.003, 3.55, 14.224], [5.868, 3.111, 10.222], [5.415, 2.138, 11.487], [5.891, 5.716, 7.282], [1.317, 1.88, 8.582], [0.708, 3.971, 7.086], [6.179, 10.045, 9.477], [3.285, 4.549, 13.233], [0.189, 0.71, 8.741], [9.818, 6.382, 7.75], [0.191, 10.245, 12.874], [0.458, 9.828, 7.907], [9.933, 0.17, 5.615], [7.073, 0.484, 10.42], [9.016, 1.282, 6.332], [0.387, 3.367, 11.635], [6.062, 6.858, 6.108], [10.086, 0.711, 10.233], [9.345, 1.273, 7.952], [4.539, 5.926, 8.174], [3.616, 7.666, 10.01], [2.402, 7.455, 7.644], [8.972, 7.599, 11.163], [9.585, 5.311, 5.441], [1.69, 9.72, 12.503], [2.867, 4.121, 11.72], [4.741, 8.423, 7.695], [2.227, 9.7, 10.984], [10.151, 9.95, 14.414], [5.104, 2.772, 8.797], [7.401, 8.118, 11.331], [5.697, 9.625, 5.618], [1.774, 3.389, 8.151], [0.772, 5.969, 11.25], [5.662, 4.224, 6.683], [4.337, 5.81, 12.903], [3.788, 7.325, 8.45], [6.802, 8.566, 9.858], [4.496, 5.071, 22.704], [7.996, 10.323, 22.722], [6.246, 2.406, 21.608], [7.996, 1.291, 21.33], [2.594, 6.77, 15.351], [9.594, 10.414, 19.258], [6.248, 9.029, 23.092], [4.497, 3.818, 21.12], [8.0, 9.073, 21.137], [7.729, 7.428, 17.463], [9.054, 0.385, 15.114], [6.244, 6.218, 23.137], [6.243, 0.972, 23.144], [3.342, 0.924, 15.788], [6.238, 2.597, 19.508], [2.854, 1.388, 17.703], [4.446, 8.824, 19.04], [2.67, 6.28, 17.361], [5.741, 7.028, 15.168], [4.496, 1.29, 21.322], [6.085, 6.331, 17.019], [1.132, 3.78, 18.946], [4.495, 10.325, 22.719], [0.996, 1.292, 21.323], [0.996, 5.072, 22.71], [8.614, 4.163, 15.988], [4.498, 9.07, 21.136], [7.907, 3.64, 19.02], [7.994, 5.071, 22.708], [9.671, 9.004, 17.344], [2.746, 0.975, 23.14], [4.423, 7.471, 17.556], [6.254, 8.166, 19.5], [2.667, 8.039, 19.514], [2.748, 7.661, 21.617], [9.742, 3.779, 23.083], [6.736, 4.646, 15.91], [1.161, 2.486, 17.404], [4.641, 3.89, 18.867], [0.777, 8.962, 18.999], [9.749, 9.031, 23.093], [8.051, 9.02, 18.83], [1.181, 7.685, 17.457], [4.43, 10.484, 18.031], [7.996, 6.546, 21.324], [9.745, 2.409, 21.612], [2.925, 5.022, 19.025], [9.747, 7.662, 21.618], [2.748, 6.22, 23.137], [1.582, 10.494, 18.145], [8.759, 5.057, 17.861], [9.682, 7.625, 19.47], [2.865, 2.514, 19.426], [2.747, 3.779, 23.075], [0.991, 3.819, 21.126], [9.747, 0.974, 23.144], [2.746, 2.408, 21.606], [7.995, 3.819, 21.122], [9.377, 3.441, 14.278], [9.746, 6.219, 23.138], [0.998, 6.544, 21.324], [0.812, 5.283, 17.702], [0.996, 9.07, 21.136], [9.763, 6.827, 17.401], [0.996, 10.326, 22.718], [6.247, 7.662, 21.616], [6.245, 3.777, 23.077], [5.742, 0.606, 16.423], [6.266, 5.064, 18.745], [9.797, 2.922, 19.492], [4.497, 6.544, 21.319], [2.746, 9.032, 23.09], [7.26, 10.42, 17.594], [9.871, 8.365, 14.49], [9.746, 0.763, 17.236], [0.529, 3.294, 13.453], [9.191, 5.396, 12.573], [8.517, 1.622, 10.487], [4.301, 8.052, 14.251], [4.349, 4.953, 16.873], [8.21, 1.978, 12.344], [8.349, 2.591, 17.236], [7.297, 9.305, 12.434], [5.463, 9.864, 14.936], [1.392, 2.181, 14.493], [5.162, 3.55, 15.622], [6.345, 0.737, 12.811], [8.247, 3.78, 12.749], [1.91, 8.224, 13.125], [1.724, 4.8, 13.789], [1.016, 10.28, 15.341], [0.642, 6.743, 14.104], [6.61, 4.461, 13.059], [6.191, 1.997, 15.06]]}, "run_times": ["melt and quench of 2 cells with the learned potential PET-MAD, 64 runs (166 atoms): 2,570 to 5,156 s each on 4 vCPUs (AMD EPYC, Intel Xeon).", "r²SCAN relaxation, 128 runs (166 atoms): 388 to 4,850 s each on 16 vCPUs (AMD EPYC, Intel Xeon).", "HSE06 single point, 4 runs (166 atoms): 879 to 1,239 s each on 16 vCPUs (AMD EPYC, Intel Xeon)."]}